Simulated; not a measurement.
{"formula": "C9H11NO4S", "space_group": "P2_1", "property": "orbital make-up of the electronic states", "method": {"name": "r²SCAN+rVV10, with Löwdin's projections of the states", "program": "our DFT code", "known_error": "In our tests on 61 crystals, our DFT code and VASP agreed within 0.05 eV on a centre and 1 point on a share nine times in ten, but another choice of orbitals often changes a share by 10 to 60% of itself, and typically moves a centre by 0.1 eV, or by 0.3 for an early metal's d and 0.7 for a metal's p."}, "notes": ["Our DFT code projects the states on free atoms' orbitals, made orthogonal by Löwdin's method, and our own script averages over energy, so counts and shares are approximate.", "A shell's centre is the mean energy of the middle 80% of its filled states, over all its element's atoms, and its marks are the means around their 10% and 90% points. Its count includes its share of the bonds, so a formally empty shell has one too.", "Energies are from the valence-band top, and states are counted down to −12 eV. A shell may have gaps between its marks, so its centre is a mean and needn't be a level. Weight in a distant band can pull a mark far out, and the centre too.", "The shares of the highest filled and the lowest empty state are means over any states that are degenerate with them. Those within 0.3 eV can differ, since a flatter band nearby can outweigh that state.", "The rest of the states lies in shells that aren't named, such as most elements' outer s, or in no orbital, as between the atoms.", "The remaining notes are on the crystal's structure and ground state.", "In a crystal of molecules, the gap in r²SCAN+rVV10 was typically 35 to 45% narrower than by G₀W₀ in our tests."], "caution": "Some of these results are doubtful; see the notes after them.", "structure": {"cell": {"a": 9.62, "b": 4.896, "c": 10.539, "beta": 100.78}, "sites": [["C", "2a", 0.0386, 0, 0.1344], ["C", "2a", 0.1302, 0.107, 0.5876], ["C", "2a", 0.1743, 0.1084, 0.4691], ["C", "2a", 0.1934, 0.9318, 0.685], ["C", "2a", 0.2643, 0.1304, 0.1015], ["C", "2a", 0.2809, 0.9328, 0.447], ["C", "2a", 0.3004, 0.7574, 0.6619], ["C", "2a", 0.345, 0.7558, 0.5437], ["C", "2a", 0.3831, 0.3323, 0.1412], ["H", "2a", -0.0137, 1.0092, 0.0335], ["H", "2a", 0.0341, 0.5636, 0.8044], ["H", "2a", 0.0476, 0.2456, 0.6044], ["H", "2a", 0.0772, 0.7933, 0.1587], ["H", "2a", 0.126, 0.2486, 0.3941], ["H", "2a", 0.1639, 0.9358, 0.7793], ["H", "2a", 0.3163, 0.9328, 0.3553], ["H", "2a", 0.3525, 0.5236, 0.0907], ["H", "2a", 0.3937, 0.3767, 0.2444], ["H", "2a", 0.4279, 0.6173, 0.5277], ["H", "2a", 0.4321, 0.8676, 0.9412], ["O", "2a", 0.1553, 0.1899, 0.1588], ["O", "2a", 0.2642, 0.9396, 0.0284], ["O", "2a", 0.2766, 0.4398, 0.854], ["O", "2a", 0.4754, 0.3597, 0.7358], ["N", "2a", 0.4865, 0.7355, 0.893], ["S", "2a", 0.3837, 0.5434, 0.7884]], "relaxed_in": "r²SCAN+rVV10", "starting_structure": "a measured one from the Crystallography Open Database"}, "values": {"filled_shells": {"C 2p": {"electrons_per_atom": 2.8, "centre_eV": -4.32, "lower_mark_eV": -8.6, "upper_mark_eV": -0.6}, "H 1s": {"electrons_per_atom": 0.7, "centre_eV": -5.22, "lower_mark_eV": -9.8, "upper_mark_eV": -2.2}, "O 2p": {"electrons_per_atom": 4.6, "centre_eV": -3.15, "lower_mark_eV": -7.0, "upper_mark_eV": -1.0}, "N 2p": {"electrons_per_atom": 4.0, "centre_eV": -4.33, "lower_mark_eV": -9.6, "upper_mark_eV": -0.2}, "S 3p": {"electrons_per_atom": 1.6, "centre_eV": -6.81, "lower_mark_eV": -10.3, "upper_mark_eV": -3.5}}, "shares_within_0.3_eV_of_the_valence_band_top_percent": {"C 2p": 65, "N 2p": 24, "O 2p": 7, "H 1s": 2, "the rest": 2}, "shares_within_0.3_eV_of_the_conduction_band_bottom_percent": {"C 2p": 82, "S 3p": 4, "O 2p": 3, "N 2p": 3, "H 1s": 1, "the rest": 7}, "shares_of_the_highest_filled_state_percent": {"C 2p": 68, "N 2p": 22, "O 2p": 7, "H 1s": 2, "the rest": 2}, "shares_of_the_lowest_empty_state_percent": {"C 2p": 82, "N 2p": 3, "S 3p": 3, "O 2p": 3, "H 1s": 1, "the rest": 8}}, "ground_state": {"method": "r²SCAN+rVV10", "program": "our DFT code", "energy_above_hull_meV_per_atom": 233, "magnetic_order": "none"}, "notes_on_the_results": {"notes": ["What a shell has below the lowest energy that is counted, as in the 2s bands of N, O and F, is left out, so its count can be short. That limit may run through a band here, so the marks and centres of S 3p may depend on it.", "The remaining notes are on the crystal's structure and ground state.", "Its volume ends 8% smaller than in the measured structure from which it began. The calculation leaves out thermal and zero-point expansion."]}, "run_times": {"this_property": ["Our DFT code, r²SCAN+rVV10 single point with density of states (52 atoms, 45 k-points, 432-point k-mesh for the density of states): 2.8 min on 16 vCPUs (AMD EPYC)."]}}